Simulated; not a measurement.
{"molecule": "CF2BrI", "what": "The cross section and rate for the ionisation of bromodifluoroiodomethane by electrons, with its polarisability, in the gas", "formula": "CBrF2I", "about": "Each species is calculated as one molecule in vacuum, in its lowest form found. Molecules are chosen to fill series, and some have never been made.", "series": ["The ions of CBrIX2, in the gas", "The ions of CF2IX, in the gas", "The ions of CF2BrX, in the gas", "The ions of CFₙBrI, in the gas"], "method": {"structure": "The lowest form found of the neutral, a singlet, from starts that the learned potential OrbMol-v2 proposed. It was relaxed in ωB97X-D3(BJ), in PySCF.", "cross_section": "The binary-encounter-Bethe (BEB) model of Kim and Rudd (Phys. Rev. A 50, 3954), a formula with no fitted constant, on the binding and kinetic energies of Hartree–Fock orbitals from PySCF 2.15.1. Those are in def2-TZVP. The level with the largest share (92%) of the orbital that ωB97X-D3(BJ)'s ion lacks is moved to ωB97M-V's vertical ionisation energy, as is any that lies above that, and the others keep Hartree–Fock's energies, which are often too deep. The rates depend strongly on those levels, so they're rougher than the peak. It's the total over all the ions that a collision gives, but leaves out excitation followed by autoionisation. Orbitals of like energies are listed together. Atoms beyond Ne have that basis uncontracted, and SBKJC core potentials, after Huo and Kim (Chem. Phys. Lett. 319, 576). Ionisation from those cores is left out.", "on_G₀W₀'s_levels": "The same sum, on ωB97X-D3(BJ)'s orbitals in that basis, with their binding energies from PySCF's G₀W₀ (density-fitted, by analytic continuation), and with no level moved. Each estimates a band of the photoelectron spectrum, without spin–orbit coupling, though beyond about 20 eV a real band often breaks up into satellites. Levels that DFT puts deeper than 40 eV only keep DFT's energies, and are marked so. A level's make-up is Löwdin's, in the free atoms' orbitals.", "dipole_and_polarisability": "ωB97M-V without its VV10 term, in PySCF, with all electrons in x2c-TZVPPall and diffuse functions. The polarisability is the electronic part alone, from the dipole in small static fields."}, "checks_against_measurements": ["On 13 measured peak cross sections of main-group molecules (etchants, CO2 and halides of Si, Ga, Ge and Sn), BEB on Hartree–Fock's levels is off by a mean of 1.54 Å² (20.6%), and it misses the limits that were set beforehand (20% in values, 50% in their differences, and 85% of those with the right sign). Its mean signed error is -9.8%, and its largest is 3.71 Å². Its differences between related molecules are 38% off, and 10 of the 11 that are clearly not zero have the right sign. On those 13, BEB on G₀W₀'s levels is off by 22.7%, and misses the limits too. On 7 more (alcohols, oxides of nitrogen and C2H2), which are too few to judge, the two are off by 12.5% and 20.6%, or 16.1% and 19.5% with a rough value for SiMe4.", "The rates, and the cross sections away from the peak, aren't checked.", "On 240 measured photoelectron bands up to 20 eV, of 50 small closed-shell molecules with no metal (matched in order), G₀W₀ is off by a mean of 0.24 eV (1.6%) and at most 1.0 eV, which passes the limit of 3% that was set beforehand. On 58 measured first bands of closed shells, many with heavy atoms, G₀W₀ is off by a mean of 0.15 eV (1.3%) and at most 0.5 eV, which passes the limit of 3% that was set beforehand. Radicals' aren't checked.", "On 16 measured polarisabilities (of hydrides, halides, three metallocenes and OsO4), ωB97M-V is off by a mean of 0.31 Å³ (3.6%), which passes the limit of 6% that was set beforehand, as do its trends. It had no case like this one, so this counts as unchecked."], "vertical_ionisation_energy_eV": {"ωB97M-V": 10.07, "PBE0-D3(BJ)": 9.9, "r²SCAN-D4": 9.79, "B2GP-PLYP-D3(BJ)": 10.05, "CCSD(T)": 10.12}, "Hartree–Fock_orbitals_[binding_eV,kinetic_eV,electrons]": [[10.6, 15.6, 2, "moved to the ionisation energy"], [10.9, 15.2, 2], [12.3, 20.7, 4], [13.4, 37.7, 2], [16.6, 48.7, 2], [18.5, 92.4, 2], [19.4, 87.2, 2], [21.1, 65.7, 4], [22.2, 77.3, 2], [24.6, 51.2, 2], [26.8, 34.1, 2], [30.3, 25.7, 2], [45.0, 105.5, 2], [46.8, 94.8, 2], [313.6, 436.6, 2], [717.3, 1013.4, 4]], "BEB_cross_section_Å²": {"12 eV": 0.534, "15 eV": 2.15, "20 eV": 4.59, "30 eV": 8.0, "50 eV": 10.8, "70 eV": 11.4, "100 eV": 11.1, "200 eV": 8.9, "500 eV": 5.3, "1000 eV": 3.24}, "its_peak": {"eV": 74, "Å²": 11.4}, "BEB_rate_coefficient_for_Maxwellian_electrons_m³_per_s": {"kT = 2 eV": {"value": 3.2e-16, "with_the_methods'_highest_and_lowest_ionisation_energies": [3.2e-16, 3.5e-16]}, "kT = 3 eV": {"value": 2.6e-15, "with_the_methods'_highest_and_lowest_ionisation_energies": [2.6e-15, 2.8e-15]}, "kT = 5 eV": {"value": 1.7e-14, "with_the_methods'_highest_and_lowest_ionisation_energies": [1.7e-14, 1.7e-14]}, "kT = 10 eV": {"value": 8.3e-14, "with_the_methods'_highest_and_lowest_ionisation_energies": [8.2e-14, 8.4e-14]}}, "on_G₀W₀'s_levels": {"G₀W₀_levels_[binding_eV,kinetic_eV,electrons,make-up]": [[10.3, 16.3, 2, "76% I 5p, 23% Br 4p"], [10.6, 16.8, 2, "90% I 5p"], [11.7, 22.2, 4, "74% Br 4p"], [12.6, 45.8, 2, "32% Br 4p, 30% F 2p"], [15.2, 60.8, 2, "54% F 2p"], [15.9, 92.2, 2, "97% F 2p"], [16.6, 86.7, 2, "97% F 2p"], [18.6, 57.6, 4, "56% F 2p"], [20.0, 79.4, 2, "75% F 2p"], [22.0, 62.2, 2, "46% F 2p, 22% I 5s"], [23.4, 25.2, 2, "49% I 5s"], [26.2, 23.7, 2, "63% Br 4s"], [38.5, 106.0, 2, "82% F 2s"], [40.3, 93.3, 2, "71% F 2s"], [287.0, 436.0, 2, "100% C 1s", "DFT's"], [675.4, 1012.8, 4, "100% F 1s", "DFT's"]], "BEB_cross_section_Å²": {"12 eV": 0.598, "15 eV": 2.37, "20 eV": 5.07, "30 eV": 8.93, "50 eV": 12.0, "70 eV": 12.6, "100 eV": 12.3, "200 eV": 9.81, "500 eV": 5.83, "1000 eV": 3.56}, "its_peak": {"eV": 73, "Å²": 12.6}, "BEB_rate_coefficient_for_Maxwellian_electrons_m³_per_s": {"kT = 2 eV": 3.5e-16, "kT = 3 eV": 2.9e-15, "kT = 5 eV": 1.8e-14, "kT = 10 eV": 9.2e-14}, "agreement": "Its first level, at 10.30 eV, is within 1% of ωB97M-V's vertical ionisation energy without its spin–orbit shift. Its peak is 11% above that on Hartree–Fock's levels, and its rate at kT = 3 eV is 10% above theirs."}, "in_ωB97M-V": {"dipole_moment_D": 0.88, "mean_polarisability_Å³": 10.6}, "atoms_in_ωB97X-D3(BJ)_Å": "C 0.000 0.000 0.000; F 0.321 -1.296 -0.071; F 0.033 0.493 -1.242; Br 1.308 0.916 1.076; I -1.962 0.208 0.802", "run_times": ["ωB97X-D3(BJ) relaxations of a neutral species, with its vibrations, and its single points in four functionals and with spin–orbit coupling, and its ions at that structure, its Hartree–Fock orbitals and its dipole in small fields, in PySCF (5 atoms): 638 s on 4 vCPUs (AMD EPYC).", "ωB97X-D3(BJ) single points of a neutral and its cation, with the neutral's Hartree–Fock orbitals and G0W0 levels, in PySCF (5 atoms): 71 s on 4 vCPUs (Intel Xeon)."]}